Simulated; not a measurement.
{"formula": "CaCu5P2", "space_group": "Immm", "property": "Bader charges", "method": {"name": "r²SCAN, with Bader's analysis of the density", "program": "our DFT code", "known_error": "In our tests on over 100 crystals, our DFT code's and VASP's mean charges of an element differed by 0.01 e in the median, and by about 0.3 e at most, in perchlorates, where our DFT code's match a calculation with all the electrons."}, "notes": ["A Bader charge is not an oxidation state: in a salt it's usually smaller, and in an alloy it also counts how the atoms share the space.", "Our own script averages the atoms' charges, and gives any maximum of the density on a bond between two like atoms of a non-metal or metalloid to those atoms.", "Electrons between the atoms, as in an electride, count as an atom's unless the density has a maximum there."], "structure": {"cell": {"a": 3.851, "b": 6.669, "c": 8.88}, "sites": [["Ca", "2a", 0, 0, 0], ["Cu", "2d", 0.5, 0, 0.5], ["Cu", "8l", 0, 0.1826, 0.3505], ["P", "4j", 0.5, 0, 0.2458]], "relaxed_in": "r²SCAN", "starting_structure": "a calculated one from the Alexandria database"}, "values": {"mean_charges_e": {"Ca": 1.41, "Cu": 0.07, "P": -0.89}, "mean_basin_volumes_Å3": {"Ca": 12.9, "Cu": 13.1, "P": 17.8}}, "ground_state": {"method": "r²SCAN", "program": "our DFT code", "energy_above_hull_meV_per_atom": 61, "magnetic_order": "none"}, "run_times": {"this_property": ["Our DFT code, r²SCAN single point with Bader charges (8 atoms, 864 k-points): 36 s on 4 vCPUs (AMD EPYC)."]}}